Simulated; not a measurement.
{"formula": "POCl3", "space_group": "Pnma", "property": "refractive index and optical absorption", "method": {"name": "r²SCAN+rVV10 by independent particles, moved to HSE06's gap, without excitons, local fields, phonons or spin–orbit coupling", "program": "dft", "known_error": "In our tests on three crystals of molecules or rare-gas atoms the refractive index was 6 to 9% too high, partly because their relaxed cells are denser than the measured ones."}, "notes": ["The onsets rest on HSE06's gap, which is too narrow in such crystals, and leave out excitons, which lower a real edge and so take back much of that error, or reverse it. In our two tests, that gap lay 0.3 and 0.4 eV above the measured edge of absorption.", "The remaining notes are on the crystal's structure and ground state.", "A measured crystal that otherwise matches it is reported with a distortion to a lower symmetry, which the calculated one lacks.", "In a crystal of molecules, the gap in r²SCAN+rVV10 was typically 35 to 45% narrower than by G₀W₀ in our tests."], "caution": "The crystal's structure or ground state is in some doubt; see the notes after the results.", "structure": {"cell": {"a": 8.958, "b": 9.158, "c": 5.739}, "sites": [["P", "4c", 0.1883, 0.25, 0.1402], ["O", "4c", 0.3348, 0.25, 0.0281], ["Cl", "4c", 0.0188, 0.25, 0.9149], ["Cl", "8d", 0.1528, 0.077, 0.3437]], "relaxed_in": "r²SCAN+rVV10", "starting_structure": "a measured one from the Crystallography Open Database"}, "values": {"refractive_index_at_long_wavelengths": 1.69, "electronic_permittivity": 2.87, "refractive_index_at_589_nm": 1.71, "refractive_index_at_589_nm_by_polarisation": {"along a": 1.68, "along b": 1.74, "along c": 1.72}, "birefringence_at_long_wavelengths": 0.051, "birefringence_at_589_nm": 0.056, "abbe_number": 48, "onset_of_direct_absorption_at_1_per_μm_eV": 6.34, "onset_above_band_gap_eV": 0.17, "onset_of_direct_absorption_at_10_per_μm_eV": 6.53, "direct_absorption_at_589_nm_per_μm": 0, "efficiency_of_an_ideal_solar_cell_0.5_μm_thick_by_direct_absorption_percent": 0.0}, "ground_state": {"method": "r²SCAN+rVV10", "program": "dft", "energy_above_hull_meV_per_atom": 0, "magnetic_order": "none"}, "notes_on_the_results": {"notes": ["Every transition is moved up by 1.10 eV, which makes the least direct gap 6.17 eV, as in HSE06. That is also its band gap.", "The transition across r²SCAN+rVV10's least direct gap, at Γ, is forbidden or nearly so: its Kane energy 2|p|²/m is under 0.01 eV. The first transition at that point whose mean Kane energy is 1 eV or more lies 0.36 eV higher.", "Some polarisation reaches 1 per μm at 6.29 eV, and at 6.51 eV all of them do, a spread of 0.22 eV. By axis, it is first reached at 6.51 eV along a, 6.29 eV along b and 6.36 eV along c.", "Up to 13 eV, the mean ε₂, smoothed by 0.1 eV, has 5 peaks, of which the lowest in energy and the most prominent are 0.78 at 6.7 eV, 3.5 at 8.8 eV, 4.4 at 10.2 eV and 5.8 at 11.4 eV.", "The remaining notes are on the crystal's structure and ground state.", "The crystal's relaxation began in space group Pna2_1 with 20 atoms in the primitive cell, and ended within 0.03 Å of the higher symmetry of space group Pnma.", "Learned potentials relaxed some other structures of this formula and put them higher, and DFT didn't calculate them, so one may still be lower."]}, "run_times": {"this_property": ["HSE06 single point with band energies (20 atoms, 18 k-points, bands at 7 k-points): 21 s on 16 vCPUs (AMD EPYC).", "r²SCAN+rVV10 single point with independent-particle optics (20 atoms, 54 k-points, 151 bands, k·p interpolation between the k-points): 94 s on 4 vCPUs (AMD EPYC).", "r²SCAN+rVV10 single point with independent-particle optics (20 atoms, 54 k-points, 1 k-point for the optics, 50 empty bands): 65 s on 4 vCPUs (AMD EPYC).", "Together these used 16 vCPU-minutes."]}}